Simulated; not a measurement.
{"formula": "Co3CdN", "space_group": "Pm-3m", "property": "electric field gradients and quadrupole couplings", "method": {"name": "r²SCAN", "program": "dft", "known_error": "In our tests on 74 crystals, none a known magnet or with a U, 83 quadrupole couplings lay typically 10% from the measured ones, but small ones can be far off, and in four salts with nearly degenerate d orbitals Fe's Mössbauer splittings were mostly 1.6 to 3 times too large."}, "notes": ["The gradients are for atoms at rest. Vzz is the tensor's principal value of largest size. A coupling is the size of eQVzz/h, for the isotope's tabulated quadrupole moment Q (Stone, IAEA, INDC(NDS)-0833, 2021).", "The gradients are those of the magnetic state, whose order, uneven filling of the orbitals or slight distortion can give a site a gradient or an asymmetry that the structure's symmetry forbids. Where it makes a site's atoms differ, the largest is given. An NQR line leaves out the hyperfine field of that order, which would split it.", "The remaining notes are on the crystal's structure and ground state.", "r²SCAN can give a metal moments that are too large, or that the real one lacks, and can choose the wrong order.", "r²SCAN puts the magnetic metals Cr, Fe and Co too low in energy beside many of their compounds, so this crystal's energy above the hull may be too high."], "structure": {"cell": {"a": 3.822}, "sites": [["Co", "3c", 0, 0.5, 0.5], ["Cd", "1a", 0, 0, 0], ["N", "1b", 0.5, 0.5, 0.5]], "relaxed_in": "r²SCAN", "starting_structure": "a measured one from the Crystallography Open Database"}, "values": {"sites": {"Co": {"Vzz_1e21_V_per_m2": 1.17, "asymmetry": 0.0, "Vzz_axis": "along ⟨100⟩ (towards a neighbouring N)", "isotope": "59Co", "quadrupole_coupling_size_MHz": 11.9, "highest_NQR_line_MHz": 2.55}, "Cd": {"Vzz_1e21_V_per_m2": 0.0}, "N": {"Vzz_1e21_V_per_m2": 0.0}}}, "ground_state": {"method": "r²SCAN", "program": "dft", "energy_above_hull_meV_per_atom": 77, "magnetic_order": "ferromagnetic"}, "notes_on_the_results": {"notes": ["Among the atoms of Co, Vzz lies along 3 different directions.", "By Löwdin's projections, Co's d orbitals hold 7.88 electrons, and dxy + dx²−y² − (dxz + dyz)/2 − dz² is +0.45, with z along the axis of Vzz. These counts move charge from anions to cations, so they compare only between sites with like neighbours, and to about 0.03 electron. A positive imbalance makes Vzz more positive, but uneven p orbitals, which aren't counted, often outweigh it."]}, "run_times": {"this_property": ["r²SCAN single point with electric field gradients, 2 runs (5 atoms, spin-polarised): 33 s (3,456 k-points) and 49 s (6,750 k-points) on 4 vCPUs (AMD EPYC).", "r²SCAN single point (5 atoms, 1,458 k-points, spin-polarised): 19 s on 4 vCPUs (AMD EPYC).", "Together these used 6.7 vCPU-minutes."]}}